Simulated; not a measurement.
{"formula": "KFe(SO4)F", "space_group": "C2/c", "property": "magnetic ground state among collinear orders", "method": {"name": "r²SCAN+U (U = 2.5 eV on Fe)", "program": "dft", "known_error": "On oxides and halides with a U in our tests, it told rightly whether a magnet has a net moment or is an antiferromagnet in 158 of 184, missed measured ordered moments by 0.3 μB on average, and gave an order to 10 of 11 that really have none. Its competing phases and elements may have used any of our builds. Put on one zero, their energies agreed within 0.13 meV per atom in nine of ten, but about one magnetic run in fifty ended in another state."}, "notes": ["The moments are spins alone, and a site's is that within a sphere whose radius is about 0.4 of its atom's shortest bond.", "A label such as Fe1 counts that element's sites, in the structure's order.", "In our tests on oxides, the gap in r²SCAN with a U missed measured ones by 0.5 eV on average, and was about as often too wide as too narrow."], "caution": "Some of these results are doubtful; see the notes after them.", "values": {"magnetic_order": "antiferromagnetic", "kind_of_order_is_decided_in_this_method": true, "net_moment_μB_per_formula_unit": 0.0, "site_moments_μB": {"Fe1": [3.44, -3.44], "Fe2": [3.48, -3.48], "Fe3": [3.4, -3.4]}, "list_of_orders": [{"order": "the ground state's order (spins opposed in all of the Fe1–Fe3 pairs at 3.47 Å, all of the Fe1–Fe2 pairs at 3.47 Å and half of the Fe1–Fe1 pairs at 7.59 Å)", "energy_meV_per_magnetic_atom": -8.5}, {"order": "spins opposed in all of the Fe1–Fe3 pairs at 3.47 Å, all of the Fe1–Fe2 pairs at 3.47 Å and none of the Fe1–Fe1 pairs at 7.59 Å", "energy_meV_per_magnetic_atom": -8.5}, {"order": "spins opposed in all of the Fe1–Fe3 pairs at 3.47 Å, all of the Fe1–Fe2 pairs at 3.47 Å and all of the Fe1–Fe1 pairs at 7.59 Å", "energy_meV_per_magnetic_atom": -8.5}, {"order": "parallel spins", "energy_meV_per_magnetic_atom": 0}]}, "structure": {"cell": {"a": 13.841, "b": 8.562, "c": 14.955, "beta": 91.49}, "sites": [["K", "8f", 0.1262, 0.1159, 0.4178], ["K", "8f", 0.1298, 0.3682, 0.9486], ["Fe", "4e", 0, 0.4226, 0.25], ["Fe", "4e", 0, 0.8282, 0.25], ["Fe", "8f", 0.2488, 0.3781, 0.2475], ["S", "8f", 0.1087, 0.1214, 0.1432], ["S", "8f", 0.1354, 0.3669, 0.6143], ["O", "8f", 0.0436, 0.0152, 0.6538], ["O", "8f", 0.0486, 0.2637, 0.1498], ["O", "8f", 0.055, 0.371, 0.6808], ["O", "8f", 0.0918, 0.3583, 0.5246], ["O", "8f", 0.1545, 0.1144, 0.0561], ["O", "8f", 0.185, 0.1222, 0.217], ["O", "8f", 0.1936, 0.4884, 0.1249], ["O", "8f", 0.198, 0.2302, 0.6321], ["F", "8f", 0.1291, 0.4183, 0.3139], ["F", "8f", 0.1342, 0.1629, 0.8199]], "relaxed_in": "r²SCAN+U (U = 2.5 eV on Fe)", "starting_structure": "a calculated one from the Materials Project"}, "ground_state": {"method": "r²SCAN+U", "program": "dft", "energy_above_hull_meV_per_atom": 0}, "notes_on_the_results": {"notes": ["By their coarse meshes of k-points, the list's energies can be several meV off.", "Spins are opposed in all of the Fe1–Fe3 pairs at 3.47 Å and in all of the Fe1–Fe2 pairs at 3.47 Å.", "This is the lowest state found from 60 collinear starts. The list's distances and energies, per Fe, are from rougher runs with fewer k-points, on the structure relaxed from parallel spins. With the full k-points, and relaxed only where that promised a gain, this state lies 8.5 meV per Fe below parallel spins. Relaxing this order promised next to no gain, so its structure is the one to which the parallel start relaxed. The list leaves out further states, from −7.4 up.", "The electrons with a U may settle in several states, and this is the lowest that a search found in this cell."]}}